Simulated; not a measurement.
{"material": "MgPSe₃ on BiTeBr", "family": "stacked monolayers of unlike semiconductors", "design": {"first": "BiTeBr", "second": "MgPSe3"}, "what": "The band offsets of one monolayer on another. The barrier for an electron is the second sheet's conduction edge less the first's, and for a hole the first's valence edge less the second's. Where a sheet's two faces are of different elements, the one named last faces the other sheet. A polar sheet's free structure may be given either way up. No sheet's stability was tested. Structures are Cartesian, in Å.", "method": "The programs are VASP 6.6.1 (our patched build r9) and our DFT code, both without spin polarisation. Each free sheet is relaxed in r²SCAN+rVV10 in VASP, within its structure type, after a rough relaxation in PBEsol. Its band edges against the vacuum are from HSE06 in VASP, plus a shift by spin–orbit coupling. Its r²SCAN edges, which are given for comparison, are also VASP's, without the coupling. For BiTeBr, the spin–orbit shift is the difference between HSE06's bands with and without the coupling, in our DFT code. That sheet's bands are then interpolated onto a finer k-mesh, with the help of r²SCAN's bands with the coupling, also from our DFT code. The rise in the vacuum level across BiTeBr is from HSE06 in VASP, plus what the coupling adds to it in our DFT code's HSE06. For MgPSe₃, the spin–orbit shift is from r²SCAN in VASP. A slightly strained common cell gives the spacing, the binding and the dipole that joining makes, which is added to the offsets. The stack is relaxed in r²SCAN+rVV10 in VASP, with no dipole correction. Its binding and dipole are from single points in r²SCAN+rVV10 in our DFT code, with a dipole correction and without spin–orbit coupling. The common cell stands for a twisted or incommensurate stack, on which the spacing and binding depend. The sheets' mixing of states and screening of each other are left out, as are excitons, and an alloy is one ordered cell. The check against measurements used only VASP, with spin–orbit shifts from r²SCAN, so the steps in our DFT code are untested against measurement.", "check_against_measurements": {"summary": "No barrier for electrons was scored against a measurement in this family. Five between dichalcogenides of Mo, W or Pt were missed by 0.07 eV on average (Baranowski 2017, Li 2021, Catanzaro 2023, Zhao 2024, Zhang 2025). The one that was found for another sheet, from MoS₂ into BN, is converted from two measurements for holes that disagree (Xing 2020, Huberich 2026), and the calculation is 1.3 eV under their mean. The barrier for holes failed its check, mostly through doubtful measurements that it missed by up to 2.8 eV, as from WSe₂ into SnS₂ (Zribi 2019). It was 0.4 to 0.5 eV too small into BN from three dichalcogenides (Ulstrup 2019, Sushko 2020, Magorrian 2022), and 0.4 too large from MoSe₂ into PbI₂ (Xiao 2020). From WS₂ into GaS it is 0.97 eV, against 0.58 for stoichiometric GaS and 0.92 for a sulphur-poor film (Lu 2021). The least change below is a guess from those misses. No binding energy was checked.", "properties": {"barrier for electrons": {"bar": "unchecked", "least_change_taken_as_resolved": "0.6 eV"}}, "failed": {"barrier for holes": "an error in a change of 1.12 eV, against a bar of 0.35 and 1.07 for predicting no change, mostly through three doubtful measurements among nine"}}, "caution": "Some of these results are doubtful; see the notes after them.", "first": {"name": "BiTeBr", "formula": "BiTeBr", "structure_type": "octahedra, like CdI₂", "edges_against_the_facing_vacuum_eV": {"r2SCAN": {"valence": -6.791, "conduction": -4.794}, "HSE06": {"valence": -7.059, "conduction": -4.787}, "HSE06_with_spin_orbit_shift": {"valence": -6.918, "conduction": -5.692}}, "edges_in_this_cell's_zone": ["0.24 Å⁻¹ from Γ", "Γ"], "gap_eV": 1.226, "least_direct_gap_eV": 1.325, "vacuum_rise_from_far_to_facing_side_eV": 1.069, "before_relaxing": {"symbols": ["Br", "Bi", "Te"], "cell": [[4.0326, 0.0, 0.0], [-2.0163, 3.492334, 0.0], [0.0, 0.0, 17.483081]], "positions": [[0.0, 2.328223, 7.0], [0.0, 0.0, 8.591157], [2.0163, 1.164111, 10.483081]]}, "relaxed": {"symbols": ["Br", "Bi", "Te"], "cell": [[4.280194, 0.0, 0.0], [-2.140097, 3.706757, 0.0], [0.0, 0.0, 17.579722]], "positions": [[-0.0, 2.471171, 7.0], [-0.0, 0.0, 8.828595], [2.140097, 1.235586, 10.579722]]}}, "second": {"name": "MgPSe3", "formula": "MgPSe3", "structure_type": "a honeycomb of cations around pairs of P, like FePS₃", "edges_against_the_facing_vacuum_eV": {"r2SCAN": {"valence": -6.243, "conduction": -3.747}, "HSE06": {"valence": -6.587, "conduction": -3.539}, "HSE06_with_spin_orbit_shift": {"valence": -6.573, "conduction": -3.535}}, "edges_in_this_cell's_zone": ["K", "K"], "gap_eV": 3.039, "least_direct_gap_eV": 3.039, "vacuum_rise_from_far_to_facing_side_eV": -0.0, "before_relaxing": {"symbols": ["Mg", "Mg", "Se", "Se", "Se", "Se", "Se", "Se", "P", "P"], "cell": [[6.404, 0.0, 0.0], [-3.202, 5.546027, 0.0], [0.0, 0.0, 17.430287]], "positions": [[0.0, 0.0, 8.74005], [3.202, 1.848676, 8.690238], [1.034246, 1.860877, 7.0], [-1.07331, 1.883431, 10.430287], [-2.107556, 3.719905, 7.0], [-1.034246, 5.533825, 10.430287], [1.07331, 5.511272, 7.0], [2.107556, 3.674797, 10.430287], [0.0, 3.697351, 7.608513], [0.0, 3.697351, 9.821775]]}, "relaxed": {"symbols": ["Mg", "Mg", "Se", "Se", "Se", "Se", "Se", "Se", "P", "P"], "cell": [[6.390194, -0.0, 0.0], [-3.195097, 5.53407, 0.0], [0.0, 0.0, 17.432024]], "positions": [[0.0, 0.0, 8.762135], [3.195097, 1.84469, 8.66989], [1.029954, 1.853547, 7.0], [5.315292, 1.879497, 10.432025], [-2.104855, 3.715331, 7.0], [2.165143, -0.008857, 10.432025], [1.074901, 5.499263, 7.0], [2.104855, 3.663429, 10.432025], [0.0, 3.68938, 7.608555], [0.0, 3.68938, 9.82347]]}}, "alignment": "type II, with electrons in BiTeBr and holes in MgPSe₃, 0.90 eV apart", "barriers_from_first_into_second_eV": {"electron": 2.137, "hole": -0.324}, "stack": {"principal_strains": [[-0.0023, -0.0023], [0.0024, 0.0024]], "spacing_A": 3.546, "rigid_binding_meV_per_A2": 10.19, "rise_of_second_sheet_by_the_dipole_eV": -0.021, "before_relaxing": {"symbols": ["Br", "Bi", "Te", "Br", "Bi", "Te", "Br", "Bi", "Te", "Br", "Bi", "Te", "Br", "Bi", "Te", "Br", "Bi", "Te", "Br", "Bi", "Te", "Br", "Bi", "Te", "Br", "Bi", "Te", "Mg", "Mg", "Se", "Se", "Se", "Se", "Se", "Se", "P", "P", "Mg", "Mg", "Se", "Se", "Se", "Se", "Se", "Se", "P", "P", "Mg", "Mg", "Se", "Se", "Se", "Se", "Se", "Se", "P", "P", "Mg", "Mg", "Se", "Se", "Se", "Se", "Se", "Se", "P", "P"], "cell": [[12.81052, 0.0, 0.0], [-6.40526, 11.094236, 0.0], [0.0, 0.0, 24.323747]], "positions": [[0.0, 2.465386, 10.579722], [0.0, 0.0, 8.751127], [2.135087, 1.232693, 7.0], [-2.135087, 6.163464, 10.579722], [-2.135087, 3.698079, 8.751127], [0.0, 4.930772, 7.0], [-4.270173, 9.861543, 10.579722], [-4.270173, 7.396158, 8.751127], [-2.135086, 8.628851, 7.0], [4.270173, 2.465386, 10.579722], [4.270173, 0.0, 8.751127], [6.40526, 1.232693, 7.0], [2.135087, 6.163464, 10.579722], [2.135087, 3.698079, 8.751127], [4.270173, 4.930772, 7.0], [0.0, 9.861543, 10.579722], [0.0, 7.396158, 8.751127], [2.135087, 8.628851, 7.0], [8.540347, 2.465386, 10.579722], [8.540347, 0.0, 8.751127], [10.675433, 1.232693, 7.0], [6.40526, 6.163464, 10.579722], [6.40526, 3.698079, 8.751127], [8.540347, 4.930772, 7.0], [4.270174, 9.861543, 10.579722], [4.270174, 7.396158, 8.751127], [6.40526, 8.628851, 7.0], [-2.89263, 5.717118, 15.561612], [9.91789, 2.019039, 15.653857], [-1.799818, 3.89409, 17.323747], [2.480248, 11.255359, 13.891722], [1.387436, 5.682228, 17.323747], [8.825078, 3.842067, 13.891722], [1.342383, 2.027917, 17.323747], [-0.767436, 2.053929, 13.891722], [0.31, 3.868079, 16.715192], [0.31, 3.868079, 14.500277], [3.51263, 5.717118, 15.561612], [3.51263, 2.019039, 15.653857], [4.605442, 3.89409, 17.323747], [-3.925012, 11.255359, 13.891722], [7.792696, 5.682228, 17.323747], [2.419818, 3.842067, 13.891722], [7.747643, 2.027917, 17.323747], [5.637824, 2.053929, 13.891722], [6.71526, 3.868079, 16.715192], [6.71526, 3.868079, 14.500277], [0.31, 0.17, 15.561612], [6.71526, 7.566158, 15.653857], [-5.002447, 9.441208, 17.323747], [5.682878, 5.708241, 13.891722], [-1.815194, 11.229347, 17.323747], [5.622448, 9.389186, 13.891722], [-1.860247, 7.575035, 17.323747], [-3.970066, 7.601047, 13.891722], [-2.89263, 9.415197, 16.715192], [-2.89263, 9.415197, 14.500277], [6.71526, 0.17, 15.561612], [0.31, 7.566158, 15.653857], [1.402813, 9.441208, 17.323747], [-0.722382, 5.708241, 13.891722], [4.590066, 11.229347, 17.323747], [-0.782812, 9.389186, 13.891722], [4.545013, 7.575035, 17.323747], [2.435194, 7.601047, 13.891722], [3.51263, 9.415197, 16.715192], [3.51263, 9.415197, 14.500277]]}, "relaxed": {"symbols": ["Br", "Bi", "Te", "Br", "Bi", "Te", "Br", "Bi", "Te", "Br", "Bi", "Te", "Br", "Bi", "Te", "Br", "Bi", "Te", "Br", "Bi", "Te", "Br", "Bi", "Te", "Br", "Bi", "Te", "Mg", "Mg", "Se", "Se", "Se", "Se", "Se", "Se", "P", "P", "Mg", "Mg", "Se", "Se", "Se", "Se", "Se", "Se", "P", "P", "Mg", "Mg", "Se", "Se", "Se", "Se", "Se", "Se", "P", "P", "Mg", "Mg", "Se", "Se", "Se", "Se", "Se", "Se", "P", "P"], "cell": [[12.81052, 0.0, 0.0], [-6.40526, 11.094236, 0.0], [0.0, 0.0, 24.56936]], "positions": [[0.010434, 2.469899, 10.584057], [-0.00017, -0.001483, 8.752069], [2.134288, 1.229856, 7.000143], [-2.14228, 6.165638, 10.595806], [10.675007, 3.697427, 8.753229], [-0.002194, 4.93073, 7.001008], [-4.273132, 9.852708, 10.594794], [-4.270743, 7.395985, 8.75971], [-2.133424, 8.629138, 7.000871], [4.261547, 2.46708, 10.595044], [4.268685, -0.000452, 8.75346], [6.403047, 1.232362, 7.000745], [2.132011, 6.155204, 10.595893], [2.134187, 3.696672, 8.76001], [4.271282, 4.931026, 7.000598], [0.009917, 9.865558, 10.584403], [-0.000235, 7.394701, 8.755287], [2.134084, 8.626037, 7.000757], [8.537888, 2.45543, 10.594933], [8.540062, -0.001078, 8.760098], [10.677045, 1.232945, 7.0], [6.414437, 6.16957, 10.583064], [6.404692, 3.696387, 8.753044], [8.53978, 4.928318, 7.000821], [4.261903, 9.863108, 10.594504], [4.269202, 7.395992, 8.753426], [6.402971, 8.628778, 7.000118], [-2.894307, 5.717484, 15.806556], [9.924883, 2.030064, 15.887287], [-1.797981, 3.894408, 17.568181], [8.887692, 0.157924, 14.129846], [1.385786, 5.680002, 17.566169], [8.822014, 3.852125, 14.138416], [1.342528, 2.02932, 17.567846], [-0.772361, 2.051479, 14.153001], [0.310237, 3.866861, 16.96307], [0.309975, 3.866227, 14.746243], [3.510895, 5.716186, 15.80478], [3.520958, 2.029867, 15.885723], [4.606345, 3.891766, 17.567716], [2.48417, 0.164541, 14.141678], [7.789845, 5.679993, 17.568122], [2.414257, 3.840594, 14.127339], [7.747739, 2.02819, 17.567563], [5.647202, 2.053947, 14.13606], [6.715237, 3.866593, 16.964406], [6.715535, 3.86777, 14.748859], [0.308664, 0.167657, 15.809903], [6.723501, 7.577523, 15.886996], [-5.002266, 9.439905, 17.56936], [5.675868, 5.70135, 14.149902], [4.587442, 0.131736, 17.566789], [5.624999, 9.387263, 14.140229], [-1.861884, 7.575702, 17.565905], [-3.968514, 7.603015, 14.129258], [-2.894891, 9.414132, 16.962974], [-2.896952, 9.415562, 14.746268], [6.715673, 0.170004, 15.803515], [0.31797, 7.576589, 15.886162], [1.404152, 9.440484, 17.566118], [-0.717702, 5.702107, 14.134233], [10.991954, 0.132537, 17.568535], [-0.790538, 9.387052, 14.142517], [4.543167, 7.576405, 17.566481], [2.439171, 7.607218, 14.130566], [3.512754, 9.415009, 16.961566], [3.514304, 9.416809, 14.74377]]}}, "notes_on_the_results": {"warnings": ["One barrier is too near zero for this method to settle the type of alignment."]}, "run_times": ["HSE06 bands of a free sheet in our DFT code, on 12×12 k-points (3 atoms): 24 s on 16 vCPUs (Intel Xeon).", "HSE06 bands of a free sheet with spin–orbit coupling in our DFT code, on 12×12 k-points (3 atoms): 322 s on 16 vCPUs (AMD EPYC).", "r²SCAN bands of a free sheet with spin–orbit coupling in our DFT code, on 24×24 k-points (3 atoms): 55 s on 16 vCPUs (Intel Xeon).", "single point in r²SCAN+rVV10, in our DFT code (67 atoms): 46 s on 16 vCPUs (Intel Xeon).", "single point in r²SCAN+rVV10, in our DFT code, 2 runs (27 to 40 atoms): 19 to 26 s each on 8 vCPUs (AMD EPYC)."]}